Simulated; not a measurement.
{"formula": "Sc4BiSbTe2", "space_group": "P2/m", "property": "relaxed structure and formation energy", "method": {"name": "r²SCAN+rVV10", "program": "our DFT code"}, "notes": ["A learned potential took the relaxation's first steps, and DFT finished it. No distortion of lower symmetry was looked for, except any that an order of spins or orbitals brings, so the crystal may be unstable against one.", "The values with spin–orbit coupling rest on a further run, with no atom moved. All the others leave it out. In our tests on six compounds, our DFT code and VASP differed by 0.01 eV per atom on average in the coupling's effect on the formation energy.", "The hull is built from a list of measured and predicted phases of these elements, in the same method. Most of those were relaxed by a learned potential and then loosely by DFT, which in a few left the potential's cell as it was.", "In our tests the cohesive energies of 22 transition metals missed by 0.4 eV per atom on average, and a compound carries its elements' errors in proportion.", "Without spin–orbit coupling, which lowers free atoms of Tl, Pb, Bi and Po, the cohesive energy is too high.", "The states at the Fermi level are averaged over about 0.1 eV.", "A label such as Sc1 counts that element's sites, in the structure's order.", "The formation energy is relative to hcp Sc (ferromagnetic in r²SCAN+rVV10, unlike the real metal; the moments lower that metal by about 40 meV per Sc atom), rhombohedral Bi, rhombohedral Sb and trigonal Te.", "Our list of phases has no other structure of this formula, so none was compared."], "structure": {"cell": {"a": 7.216, "b": 4.165, "c": 7.226, "beta": 109.43}, "sites": [["Sc", "2m", 0.2404, 0, 0.7415], ["Sc", "2n", 0.2442, 0.5, 0.2534], ["Bi", "1a", 0, 0, 0], ["Sb", "1f", 0, 0.5, 0.5], ["Te", "1e", 0.5, 0.5, 0], ["Te", "1g", 0.5, 0, 0.5]], "relaxed_in": "r²SCAN+rVV10", "before_relaxation": {"source": "a calculated one from the Alexandria database", "space_group": "P2/m", "cell": {"a": 7.262, "b": 4.191, "c": 7.273, "beta": 109.51}, "sites": [["Sc", "2m", 0.2412, 0, 0.7411], ["Sc", "2n", 0.2457, 0.5, 0.2549], ["Bi", "1a", 0, 0, 0], ["Sb", "1f", 0, 0.5, 0.5], ["Te", "1e", 0.5, 0.5, 0], ["Te", "1g", 0.5, 0, 0.5]]}}, "values": {"formation_energy_eV_per_atom": -1.17, "energy_above_hull_meV_per_atom": 38, "cohesive_energy_eV_per_atom": 4.57, "band_gap_eV": 0.0, "states_at_fermi_level_per_eV_per_atom": 0.54, "unenhanced_sommerfeld_coefficient_mJ_per_K2_per_mol_of_atoms": 1.28, "density_g_per_cm3": 6.21, "volume_Å3_per_atom": 25.61, "magnetic_order": "none", "formation_energy_with_spin_orbit_eV_per_atom": -1.159, "band_gap_with_spin_orbit_eV": 0.0, "states_at_fermi_level_with_spin_orbit_per_eV_per_atom": 0.55, "dimensions_of_bonding": 3, "is_polar": false, "nearest_neighbours_Å": {"Sc–Sb": 2.89, "Sc–Bi": 2.94, "Sc–Te": 2.95}, "neighbours": {"Sc1": "2 Sb at 2.89 Å, 1 Bi at 2.94 Å and 3 Te (1 at 2.95 and 2 at 3.00 Å)", "Sc2": "1 Sb at 2.89 Å, 2 Bi at 2.94 Å and 3 Te (2 at 2.95 and 1 at 3.00 Å)", "Bi": "6 Sc at 2.94 Å [octahedron]", "Sb": "6 Sc at 2.89 Å [octahedron]", "Te1": "6 Sc at 3.00 Å [TeSc₆ octahedron]", "Te2": "6 Sc at 2.95 Å [TeSc₆ octahedron]"}, "lowest_mixture_of_other_formulas": [{"formula": "Sc2BiTe", "space_group": "Pbcm", "share_of_atoms": 0.5, "formation_energy_eV_per_atom": -1.129, "structure_is_from": "OQMD"}, {"formula": "Sc2SbTe", "space_group": "P6_3/mmc", "share_of_atoms": 0.5, "formation_energy_eV_per_atom": -1.286, "structure_is_by_analogy": true}], "energy_above_that_mixture_meV_per_atom": 38}, "notes_on_the_results": {"notes": ["Through its 3 Te, each Sc shares edges with 3 Sc, and corners with 9 Sc (Sc–Te–Sc 88 to 180°). That count leaves out Bi and Sb.", "No lower state came from starting with parallel spins."], "on_the_method": {"known_error": "On compounds with a large volume per atom in our tests, it missed measured formation enthalpies by 0.06 eV per atom and volumes by 1.7% on average. Its competing phases and elements may have used any of our builds. Put on one zero, their energies agreed within 0.13 meV per atom in nine of ten, but about one magnetic run in fifty ended in another state."}}, "run_times": {"relaxation_and_ground_state": ["The learned potential PET-MAD, first guess at the structure, which DFT may not use (8 atoms): 10 s on 4 vCPUs (Intel Xeon).", "Our DFT code, r²SCAN+rVV10 single point, 2 runs (8 atoms): 13 s (144 k-points, light settings) and 17 s (48 k-points, spin-polarised) on 4 vCPUs (AMD EPYC).", "Our DFT code, r²SCAN+rVV10 single point, 3 runs (8 atoms): from 8 s to 8 s (both of those: 144 k-points, spin-polarised, light settings) on 16 vCPUs (AMD EPYC), summing to 24 s.", "Our DFT code, r²SCAN+rVV10 relaxation (8 atoms, 200 k-points, 5 steps): 13 s on 16 vCPUs (AMD EPYC).", "Our DFT code, r²SCAN+rVV10 single point with band energies (8 atoms, 240 k-points, bands at 299 k-points): 13 s on 16 vCPUs (AMD EPYC).", "Our DFT code, r²SCAN+rVV10 single point with density of states (8 atoms, 96 k-points, 768-point k-mesh for the density of states): 11 s on 16 vCPUs (AMD EPYC).", "Our DFT code, r²SCAN+rVV10+SOC single point with density of states (8 atoms, 96 k-points, 768-point k-mesh for the density of states): 39 s on 16 vCPUs (AMD EPYC).", "Together these used 29 vCPU-minutes."]}}